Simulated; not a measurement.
{"formula": "K2SeO4", "space_group": "Fddd", "property": "Bader charges", "method": {"name": "r²SCAN, with Bader's analysis of the density", "program": "our DFT code", "known_error": "In our tests on over 100 crystals, our DFT code's and VASP's mean charges of an element differed by 0.01 e in the median, and by about 0.3 e at most, in perchlorates, where our DFT code's match a calculation with all the electrons."}, "notes": ["A Bader charge is not an oxidation state: in a salt it's usually smaller, and in an alloy it also counts how the atoms share the space.", "Our own script averages the atoms' charges, and gives any maximum of the density on a bond between two like atoms of a non-metal or metalloid to those atoms.", "The remaining notes are on the crystal's structure and ground state.", "The gap in r²SCAN is typically 20 to 30% too narrow, by our tests."], "values": {"mean_charges_e": {"K": 0.88, "Se": 2.95, "O": -1.18}, "mean_basin_volumes_Å3": {"K": 20.4, "Se": 8.6, "O": 19.2}}, "structure": {"origin_choice": 2, "cell": {"a": 6.675, "b": 10.933, "c": 14.042}, "sites": [["K", "16f", 0.125, 0.4433, 0.125], ["Se", "8a", 0.125, 0.125, 0.125], ["O", "32h", 0.0178, 0.2859, 0.4412]], "relaxed_in": "r²SCAN", "starting_structure": "a guess, made by putting other elements into another crystal's structure, and relaxing or resizing it with learned potentials"}, "ground_state": {"method": "r²SCAN", "program": "our DFT code", "energy_above_hull_meV_per_atom": 14, "magnetic_order": "none"}, "notes_on_the_results": {"notes": ["The remaining notes are on the crystal's structure and ground state.", "The crystal lies 14 meV per atom above another structure of this formula, a measured one (COD 2106358) in space group Pnma."]}, "run_times": {"this_property": ["Our DFT code, r²SCAN single point with Bader charges (14 atoms, 189 k-points): 39 s on 4 vCPUs (Intel Xeon)."]}}